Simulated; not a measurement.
{"formula": "Y6Co2Bi", "space_group": "Immm", "property": "electric field gradients and quadrupole couplings", "method": {"name": "r²SCAN", "program": "dft", "known_error": "In our tests on 74 crystals, none a known magnet or with a U, 83 quadrupole couplings lay typically 10% from the measured ones, but small ones can be far off, and in four salts with nearly degenerate d orbitals Fe's Mössbauer splittings were mostly 1.6 to 3 times too large."}, "notes": ["The gradients are for atoms at rest. Vzz is the tensor's principal value of largest size. A coupling is the size of eQVzz/h, for the isotope's tabulated quadrupole moment Q (Stone, IAEA, INDC(NDS)-0833, 2021, and for Bi arXiv:2503.19488). A site's number counts its element's sites in the structure's order. The gradients are calculated with harder PAW data than usual, which can change the gradients at elements other than Bi by about a tenth.", "Spin–orbit coupling is left out, which can move the gradients at and beside Bi. In our tests it moved some heavy elements' by next to nothing, and Bi's in Bi₂Se₃ by over half.", "The remaining notes are on the crystal's structure and ground state.", "r²SCAN puts the magnetic metals Cr, Fe and Co too low in energy beside many of their compounds, so one that has been made can seem unstable, most of all where that element is among its competing phases.", "r²SCAN can give a metal moments that are too large, or that the real one lacks, and can choose the wrong order."], "caution": "Some of these results are doubtful; see the notes after them.", "structure": {"cell": {"a": 9.514, "b": 9.818, "c": 10.127}, "sites": [["Y", "8l", 0, 0.2925, 0.2373], ["Y", "8m", 0.1798, 0, 0.1738], ["Y", "8n", 0.2848, 0.3189, 0], ["Co", "4g", 0, 0.1604, 0], ["Co", "4i", 0, 0, 0.3909], ["Bi", "2b", 0, 0.5, 0.5], ["Bi", "2d", 0.5, 0, 0.5]], "relaxed_in": "r²SCAN", "starting_structure": "a calculated one from the Alexandria database"}, "values": {"sites": {"Y1": {"Vzz_1e21_V_per_m2": -2.56, "asymmetry": 0.38}, "Y2": {"Vzz_1e21_V_per_m2": 2.48, "asymmetry": 0.6}, "Y3": {"Vzz_1e21_V_per_m2": -11.5, "asymmetry": 0.5}, "Co1": {"Vzz_1e21_V_per_m2": -3.67, "asymmetry": 0.1, "isotope": "59Co", "quadrupole_coupling_size_MHz": 37.3, "highest_NQR_line_MHz": 7.98}, "Co2": {"Vzz_1e21_V_per_m2": 4.66, "asymmetry": 0.84, "isotope": "59Co", "quadrupole_coupling_size_MHz": 47.3, "highest_NQR_line_MHz": 9.37}, "Bi1": {"Vzz_1e21_V_per_m2": -14.5, "asymmetry": 0.57, "Vzz_axis": "along c", "isotope": "209Bi", "quadrupole_coupling_size_MHz": 148, "highest_NQR_line_MHz": 24.0}, "Bi2": {"Vzz_1e21_V_per_m2": 8.79, "asymmetry": 0.09, "Vzz_axis": "towards a neighbouring Co", "isotope": "209Bi", "quadrupole_coupling_size_MHz": 89.7, "highest_NQR_line_MHz": 14.9}}}, "ground_state": {"method": "r²SCAN", "program": "dft", "energy_above_hull_meV_per_atom": 59, "magnetic_order": "antiferromagnetic"}, "notes_on_the_results": {"notes": ["By Löwdin's projections, Bi1's p orbital along the axis of Vzz holds 1.33 electrons, and the two across it 1.28 each on average; Bi2's p orbital along the axis of Vzz holds 1.24 electrons, and the two across it 1.27 each on average. These counts move charge from anions to cations, so they compare only between sites with like neighbours, and to about 0.03 electron. In our tests an imbalance of under 0.2 electron followed the gradient poorly.", "At Y1, Y2, Y3, Co1 and Co2, a coarser mesh of k-points may change the gradient by up to a quarter, or by 0.04 × 10²¹ V/m² where it is small.", "The gradients are those of the magnetic state, whose order, uneven filling of the orbitals or slight distortion can give a site a gradient or an asymmetry that the structure's symmetry forbids. Where it makes a site's atoms differ, the largest is given. Vzz runs from −11.5 to −11.0 at Y3. An NQR line leaves out the hyperfine field of that order, which would split it.", "Where the asymmetry is near 1, Vzz's sign and axis say little."]}, "run_times": {"this_property": ["r²SCAN single point with electric field gradients, 2 runs (36 atoms, spin-polarised, 800 eV cutoff): 9.7 min (63 k-points) and 32 min (108 k-points) on 16 vCPUs (Intel Xeon).", "r²SCAN single point (36 atoms, 96 k-points, spin-polarised): 6.4 min on 16 vCPUs (Intel Xeon).", "Together these used 13 vCPU-hours."]}}